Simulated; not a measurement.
{"title": "Zr dissolved in Mo₃Si", "series": ["Guests in Mo₃Si, on the Mo site", "Guests in Mo₃Si, on the Si site", "Zr in silicides, on a metal's site", "Zr in silicides, on a non-metal's site"], "method": "Plane-wave PAW DFT in our DFT code, in a neutral periodic cell of the ideal crystal, of fixed size, at 0 K, with no zero-point energy or spin–orbit coupling. The learned potential PET-MAD-S 1.6 proposed starting structures, and gives none of the values. r²SCAN relaxed them with quicker settings: a 2×2×2 k-mesh, a smearing of 0.2 eV, coarser grids, larger cores for a host's late metals, and plane waves that fade out around 390 eV. r²SCAN's energies are single points at those structures, on a 5×5×5 mesh (interpolated from a coarser one) with that cutoff at 450 eV and a search for lower electronic and magnetic states, and are extrapolated from a smearing of 0.1 eV to none. PBEsol, RPBE and optB86b-vdW gave single points on the coarse mesh, with spin only where r²SCAN has moments and with those structures stretched to each one's own lattice, and take r²SCAN's correction for the mesh.", "definitions": "A solution energy is that of putting one guest atom in the crystal, and is positive where that costs energy. The guest comes from hexagonal close-packed Zr. A removed host atom goes to a reservoir at either of two limits. Each is where the host meets that pure element (body-centred cubic Mo; diamond-cubic Si) or, if that comes first, where the other element's vacancies cost nothing. Each method has its own limits, which are named as in r²SCAN. These are outer bounds, which ignore antisites, the host's other compounds and any that the guest would form. A relaxation volume is by how much the defect would swell a free crystal, from the cell's pressure. The strain energy is roughly what that swelling would take off the solution energy, and hasn't been taken off. A route's highest saddle includes the making of any vacancy, and so is its activation energy in equilibrium, along its easiest direction. Routes and sites that aren't listed aren't compared, and may be lower.", "known_errors": "These solution energies haven't been checked against measurements. In compounds, activation energies were on average 51% off the measured ones, and 9 of 10 were too high. That misses our mark for the values. In tests, a final mesh 1.6 times as dense moved 9 solution energies by 0.03 eV on average (0.9% of their size, and 0.06 eV at most). Cells of twice the size moved 15 solution energies by 0.05 eV on average (1.4% of their size, and 0.19 eV at most). VASP in our DFT code's place moved 9 solution energies by 0.01 eV on average (0.3% of their size, and 0.03 eV at most).", "host": {"name": "Mo₃Si", "structure": "Cr₃Si type (A15)", "space_group": "Pm-3n (223)", "r²SCAN lattice constants, Å": [4.884, 4.884, 4.884], "r²SCAN bulk modulus, GPa": 264, "supercell": "128 sites, at least 13.81 Å from their images", "formation energy, eV per atom": {"r²SCAN": -0.33, "PBEsol": -0.37, "RPBE": -0.31, "optB86b-vdW": -0.31}, "r²SCAN mean Bader charges, e": {"Mo": 0.21, "Si": -0.62}, "r²SCAN chemical potentials, in eV from the pure elements'": {"Mo-rich": {"Mo": 0.0, "Si": -1.32}, "Si-rich": {"Mo": -0.44, "Si": 0.0}}}, "sites": {"on the Mo site": {"solution energy, eV": {"against pure Mo": {"r²SCAN": -0.07, "PBEsol": -0.11, "RPBE": -0.04, "optB86b-vdW": -0.15}, "Mo-rich": {"r²SCAN": -0.07, "PBEsol": -0.11, "RPBE": -0.04, "optB86b-vdW": -0.15}, "Si-rich": {"r²SCAN": -0.51, "PBEsol": -0.6, "RPBE": -0.45, "optB86b-vdW": -0.55}}, "agreement": "r²SCAN, PBEsol, RPBE and optB86b-vdW put its value against pure Mo from -0.15 to -0.04 eV, a spread of 157% of r²SCAN's value.", "in r²SCAN": {"guest's nearest atoms' distances, Å": {"Mo": [2.48, 2.49, 3.02, 3.02, 3.02, 3.02, 3.02, 3.02, 3.02, 3.02], "Si": [2.77, 2.77, 2.77, 2.77]}, "guest's Bader charge, e": 1.21, "guest's Bader volume, Å³": 12.3, "guest's moment, μB": 0.0, "relaxation volume, Å³": 5.3, "those distances in the perfect crystal, Å": {"Mo": [2.44, 2.44, 2.99, 2.99, 2.99, 2.99, 2.99, 2.99, 2.99, 2.99], "Si": [2.73, 2.73, 2.73, 2.73]}, "guest's distance from the site, Å": 0.0, "largest move of a host atom, Å": 0.04, "strain energy of the fixed cell, eV": 0.01, "atoms around the guest (x y z from it, Å)": "Mo 2.48 0.00 0.00; Mo -2.49 0.00 0.00; Si 1.24 2.47 0.00; Si 1.24 -2.47 0.00; Si -1.24 0.00 2.48; Si -1.24 0.00 -2.48; Mo -1.23 -2.46 1.22; Mo -1.23 -2.46 -1.23; Mo -1.23 2.46 1.23; Mo -1.23 2.46 -1.23; Mo 1.23 -1.23 2.47; Mo 1.23 1.23 -2.47; Mo 1.23 1.23 2.47; Mo 1.23 -1.23 -2.47"}}, "on the Si site": {"solution energy, eV": {"against pure Si": {"r²SCAN": 2.7, "PBEsol": 2.78, "RPBE": 2.48, "optB86b-vdW": 2.44}, "Mo-rich": {"r²SCAN": 1.37, "PBEsol": 1.3, "RPBE": 1.26, "optB86b-vdW": 1.22}, "Si-rich": {"r²SCAN": 2.7, "PBEsol": 2.78, "RPBE": 2.48, "optB86b-vdW": 2.44}}, "agreement": "r²SCAN, PBEsol, RPBE and optB86b-vdW put its value against pure Si from 2.44 to 2.78 eV, a spread of 13% of r²SCAN's value.", "in r²SCAN": {"guest's nearest atoms' distances, Å": {"Mo": [2.81, 2.81, 2.81, 2.81, 2.81, 2.81, 2.81, 2.81, 2.81, 2.81, 2.81, 2.82]}, "guest's Bader charge, e": 1.19, "guest's Bader volume, Å³": 12.5, "guest's moment, μB": 0.0, "relaxation volume, Å³": 10.9, "those distances in the perfect crystal, Å": {"Mo": [2.73, 2.73, 2.73, 2.73, 2.73, 2.73, 2.73, 2.73, 2.73, 2.73, 2.73, 2.73]}, "guest's distance from the site, Å": 0.0, "largest move of a host atom, Å": 0.09, "strain energy of the fixed cell, eV": 0.05, "atoms around the guest (x y z from it, Å)": "Mo -1.24 0.00 -2.53; Mo 1.24 0.00 2.53; Mo -1.24 0.00 2.53; Mo 1.24 0.00 -2.53; Mo -2.53 -1.23 0.00; Mo 2.53 1.24 0.00; Mo -2.53 1.24 0.00; Mo 0.00 -2.53 1.24; Mo 0.00 2.53 1.24; Mo 0.00 2.53 -1.24; Mo 0.00 -2.53 -1.24; Mo 2.53 -1.24 0.00"}}}, "compared": {"Mo-rich": {"lowest of these sites": {"r²SCAN": "Mo site", "PBEsol": "Mo site", "RPBE": "Mo site", "optB86b-vdW": "Mo site"}, "each route's highest saddle over the guest on its lowest site, eV": {"by Mo vacancies": {"r²SCAN": 5.31, "PBEsol": 5.36, "RPBE": 4.83, "optB86b-vdW": 5.04}}}, "Si-rich": {"lowest of these sites": {"r²SCAN": "Mo site", "PBEsol": "Mo site", "RPBE": "Mo site", "optB86b-vdW": "Mo site"}, "each route's highest saddle over the guest on its lowest site, eV": {"by Mo vacancies": {"r²SCAN": 4.87, "PBEsol": 4.87, "RPBE": 4.42, "optB86b-vdW": 4.63}}}}, "run_times": ["r²SCAN relaxation of the perfect supercell, in our DFT code (128 atoms): 153 s on 16 vCPUs (Intel Xeon).", "r²SCAN single points at the full cutoff, on the fine mesh with a search for lower electronic states, and on the coarse mesh, in our DFT code, 3 runs (128 atoms): 41 to 62 s each on one H100.", "single points in PBEsol, RPBE, optB86b-vdW, in our DFT code, 3 runs (128 atoms): 11 to 15 s each on one H100.", "relaxations of a reference crystal or molecule in each functional, in our DFT code, 8 runs (1 to 8 atoms): 5 to 21 s each on 8 vCPUs (AMD EPYC).", "a search for single sites' forms with the learned potential PET-MAD-S 1.6, which only proposes structures, 2 runs (128 atoms): 67 to 72 s each on 4 vCPUs (Intel Xeon).", "r²SCAN relaxations of one site, in our DFT code, 2 runs (128 atoms): 190 to 208 s each on 8 vCPUs (AMD EPYC 9755)."]}